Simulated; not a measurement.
{"formula": "La3YCo2", "space_group": "C2/m", "property": "magnetic ground state among collinear orders", "method": {"name": "r²SCAN", "program": "dft", "known_error": "On metals of V to Ni other than oxides and halides in our tests, it told rightly whether a magnet has a net moment or is an antiferromagnet in 82 of 96, made strong magnets' net moments 14% too large on average, and gave moments to 13 of 22 that have no magnetic order. Its competing phases and elements may have used any of our builds. Put on one zero, their energies agreed within 0.13 meV per atom in nine of ten, but about one magnetic run in fifty ended in another state."}, "notes": ["The moments are spins alone, and a site's is that within a sphere whose radius is about 0.4 of its atom's shortest bond.", "A label such as Co1 counts that element's sites, in the structure's order.", "r²SCAN puts the magnetic metals Cr, Fe and Co too low in energy beside many of their compounds, so one that has been made can seem unstable, most of all where that element is among its competing phases."], "caution": "Some of these results are doubtful; see the notes after them.", "structure": {"cell": {"a": 16.911, "b": 4.034, "c": 12.114, "beta": 123.64}, "sites": [["La", "4i", 0.0483, 0, 0.2017], ["La", "4i", 0.1888, 0, 0.5601], ["La", "4i", 0.3035, 0, 0.9343], ["Y", "4i", 0.4319, 0, 0.3193], ["Co", "4i", 0.1353, 0, 0.8631], ["Co", "4i", 0.3819, 0, 0.6095]], "relaxed_in": "r²SCAN", "starting_structure": "a calculated one from the Alexandria database"}, "values": {"magnetic_order": "ferromagnetic", "kind_of_order_is_decided_in_this_method": false, "net_moment_μB_per_formula_unit": 0.34, "magnetisation_T": 0.023, "site_moments_μB": {"Co1": 0.05, "Co2": 0.09}, "spin_polarisation_at_fermi_level_percent": -2, "list_of_orders": [{"order": "parallel spins", "energy_meV_per_magnetic_atom": 0}, {"order": "no moments", "energy_meV_per_magnetic_atom": 2.8}]}, "ground_state": {"method": "r²SCAN", "program": "dft", "energy_above_hull_meV_per_atom": 123}, "notes_on_the_results": {"notes": ["By their coarse meshes of k-points, the list's energies can be several meV off.", "The polarisation is averaged over about 0.1 eV, and is negative since it favours the minority spin.", "The magnetic order is undecided, since the lowest states are too close to rank with confidence. One of them has no moments, and the values are for another. DFT often gives a metal weak moments that the real one lacks, so this one's may not be real.", "This is the lowest state found from 11 collinear starts. The list's distances and energies, per Co, are from rougher runs with fewer k-points, on the structure relaxed from parallel spins. With the full k-points, and relaxed only where that promised a gain, the best other state lies 2.0 meV per Co higher."]}}